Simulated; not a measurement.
{"formula": "C24H22N4O8S2", "space_group": "P-1", "property": "Bader charges", "method": {"name": "r²SCAN+rVV10, with Bader's analysis of the density", "program": "our DFT code", "known_error": "In our tests on over 100 crystals, our DFT code's and VASP's mean charges of an element differed by 0.01 e in the median, and by about 0.3 e at most, in perchlorates, where our DFT code's match a calculation with all the electrons."}, "notes": ["Sites are numbered by element in the order of the structure's list, and are given only where an element's atoms differ by 0.05 e or more.", "A Bader charge is not an oxidation state: in a salt it's usually smaller, and in an alloy it also counts how the atoms share the space.", "Our own script averages the atoms' charges, and gives any maximum of the density on a bond between two like atoms of a non-metal or metalloid to those atoms.", "The remaining notes are on the crystal's structure and ground state.", "In a crystal of molecules, the gap in r²SCAN+rVV10 was typically 35 to 45% narrower than by G₀W₀ in our tests."], "structure": {"cell": {"a": 8.108, "b": 8.088, "c": 9.656, "alpha": 96.09, "beta": 102.8, "gamma": 109.2}, "sites": [["C", "2i", 0.0165, 0.0656, 0.3207], ["C", "2i", 0.0491, 0.9688, 0.5592], ["C", "2i", 0.0816, 0.8847, 0.7919], ["C", "2i", 0.0841, 0.3893, 0.8221], ["C", "2i", 0.1038, 0.4437, 0.6925], ["C", "2i", 0.2102, 0.942, 0.5544], ["C", "2i", 0.2125, 0.3332, 0.9045], ["C", "2i", 0.2537, 0.4474, 0.6422], ["C", "2i", 0.3023, 0.891, 0.6693], ["C", "2i", 0.3603, 0.3348, 0.8543], ["C", "2i", 0.3798, 0.3928, 0.7265], ["C", "2i", 0.4885, 0.7229, 0.0804], ["H", "2i", -0.0331, 0.39, 0.8583], ["H", "2i", 0.0003, 0.4852, 0.6307], ["H", "2i", 0.042, 0.8643, 0.8903], ["H", "2i", 0.1407, 0.0523, 0.3077], ["H", "2i", 0.1989, 0.2908, 1.0055], ["H", "2i", 0.2679, 0.9616, 0.4642], ["H", "2i", 0.2786, 0.8906, 0.1401], ["H", "2i", 0.2704, 0.4905, 0.542], ["H", "2i", 0.3161, 0.8311, 0.8713], ["H", "2i", 0.3326, 0.077, 0.0968], ["H", "2i", 0.4278, 0.8695, 0.6723], ["O", "2i", 0.2388, 0.9914, 0.128], ["O", "2i", 0.2802, 0.4426, 0.2806], ["O", "2i", 0.4429, 0.7423, 0.4283], ["O", "2i", 0.4821, 0.7857, 0.9671], ["N", "2i", 0.2379, 0.8666, 0.7852], ["N", "2i", 0.3653, 0.7058, 0.1554], ["S", "2i", 0.4133, 0.6193, 0.2969]], "relaxed_in": "r²SCAN+rVV10", "starting_structure": "a measured one from the Crystallography Open Database"}, "values": {"mean_charges_e": {"C": 0.19, "H": 0.25, "O": -1.32, "N": -1.44, "S": 3.16}, "charges_of_unlike_sites_e": {"C1": 0.03, "C2": 0.0, "C3": 0.51, "C4": -0.02, "C5": -0.04, "C6": 0.03, "C7": -0.01, "C8": 0.0, "C9": 0.49, "C10": -0.03, "C11": -0.22, "C12": 1.49, "H1": 0.09, "H2": 0.06, "H3": 0.17, "H4": 0.16, "H5": 0.1, "H6": 0.13, "H7": 0.61, "H8": 0.11, "H9": 0.56, "H10": 0.61, "H11": 0.16, "O1": -1.25, "O2": -1.38, "O3": -1.38, "O4": -1.26, "N1": -1.39, "N2": -1.5}, "mean_basin_volumes_Å3": {"C": 10.0, "H": 4.9, "O": 18.9, "N": 14.1, "S": 5.8}}, "ground_state": {"method": "r²SCAN+rVV10", "program": "our DFT code", "energy_above_hull_meV_per_atom": 230, "magnetic_order": "none"}, "notes_on_the_results": {"notes": ["The remaining notes are on the crystal's structure and ground state.", "Its volume ends 7% smaller than in the measured structure from which it began. The calculation leaves out thermal and zero-point expansion."]}, "run_times": {"this_property": ["Our DFT code, r²SCAN+rVV10 single point with Bader charges (60 atoms, 80 k-points): 58 s on 16 vCPUs (Intel Xeon)."]}}